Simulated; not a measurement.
{"material": "amorphous Ti₅₁Al₃₁Nb₁₈ oxide", "nominal_atomic_percent": {"Al": 10.56, "Nb": 6.13, "O": 65.93, "Ti": 17.38}, "how_its_cells_were_made": "The learned potential PET-MAD-S 1.6 cooled 6 melts of about 98 atoms (starting temperature 3000 to 3500 K) at 67 to 78 K/ps, with its pressure corrected to DFT's, to 45% of their starting temperature, and then to 300 K in a few ps. VASP, in r²SCAN+rVV10 without spin, then relaxed each glass's atoms and volume at 0 K. Springs kept the hot anions from pairing. So fast a quench leaves more disorder than a real glass has, and the composition may really crystallise or unmix.", "cell": "Number 2 of 6. One cell's values scatter about the glass's.", "atoms_in_the_cell": {"Al": 10, "Nb": 6, "O": 64, "Ti": 17}, "structure": {"method": "A learned potential's quench, last relaxed in r²SCAN+rVV10 by our DFT code.", "cubic_cell_side_angstrom": 10.358, "positions_angstrom": {"Al": [[5.41, 1.73, 3.56], [7.35, 0.36, 5.68], [8.64, 6.18, 1.71], [3.13, 2.41, 8.28], [9.52, 8.48, 10.32], [7.53, 3.61, 5.2], [6.48, 6.98, 3.03], [0.25, 4.58, 3.8], [4.0, 0.17, 5.22], [7.01, 6.12, 9.5]], "Nb": [[3.46, 9.65, 8.14], [6.94, 2.55, 8.34], [3.99, 8.3, 1.99], [9.24, 9.14, 2.91], [1.83, 1.43, 3.26], [5.24, 0.68, 0.12]], "O": [[7.18, 5.46, 2.52], [8.3, 6.94, 0.12], [7.56, 4.46, 9.01], [1.25, 5.34, 0.46], [2.21, 7.99, 2.96], [10.12, 4.97, 8.36], [6.42, 3.16, 3.78], [6.59, 3.28, 6.75], [3.15, 8.01, 8.86], [5.5, 1.14, 1.89], [5.31, 9.52, 9.07], [8.24, 1.94, 5.41], [0.64, 1.95, 4.9], [1.57, 9.86, 7.81], [0.04, 8.31, 4.19], [1.12, 7.79, 6.48], [7.72, 5.3, 5.76], [8.76, 2.26, 9.04], [3.71, 4.19, 5.01], [0.06, 7.99, 1.44], [3.78, 4.11, 1.87], [0.24, 0.4, 2.87], [0.49, 7.66, 9.17], [8.77, 9.12, 8.79], [3.36, 1.06, 6.76], [3.87, 9.77, 0.95], [2.11, 10.17, 4.92], [5.31, 2.47, 9.39], [7.07, 0.64, 10.0], [6.97, 0.82, 7.45], [2.17, 5.79, 7.79], [5.16, 6.3, 6.52], [7.32, 9.06, 6.47], [2.37, 1.66, 1.52], [3.5, 0.89, 9.28], [6.3, 3.42, 1.03], [3.02, 6.82, 5.25], [9.2, 7.23, 6.84], [3.97, 3.79, 7.56], [5.78, 7.98, 1.71], [0.09, 0.01, 10.15], [9.93, 10.35, 6.52], [5.37, 5.63, 10.07], [1.04, 3.2, 2.84], [6.52, 7.51, 4.74], [0.24, 2.71, 0.19], [8.83, 4.48, 0.96], [4.27, 9.1, 6.43], [10.04, 5.85, 2.71], [8.97, 3.69, 3.92], [1.4, 2.31, 7.73], [8.61, 1.94, 2.09], [8.15, 7.65, 2.78], [3.01, 3.44, 9.88], [4.72, 6.52, 3.37], [2.91, 7.06, 0.85], [6.85, 7.31, 8.2], [8.31, 10.31, 4.09], [1.89, 5.46, 3.32], [4.24, 9.06, 3.92], [3.66, 1.53, 3.94], [5.76, 0.67, 4.94], [8.61, 9.69, 1.16], [0.45, 5.01, 5.5]], "Ti": [[7.03, 9.34, 8.26], [9.34, 1.74, 3.9], [7.35, 6.91, 6.37], [1.26, 6.67, 1.95], [3.62, 5.05, 3.48], [1.75, 3.38, 0.88], [4.66, 7.63, 5.2], [1.73, 8.32, 4.78], [0.33, 5.99, 6.92], [4.76, 4.08, 0.27], [9.38, 3.98, 9.62], [1.97, 6.66, 9.44], [1.25, 1.02, 6.56], [3.67, 5.21, 6.6], [10.21, 8.87, 7.45], [9.19, 1.03, 0.27], [7.59, 3.61, 2.21]]}}, "density": {"method": "The volume that VASP's r²SCAN+rVV10 gave after the learned potential's quench.", "known_error": "It was 4% from the measured density (root mean square) in 45 oxide glasses and dense films.", "g_per_cm3": 3.98}, "thermal_conductivity": {"method": "Calculated by the harmonic theory of Allen and Feldman, in r²SCAN+rVV10 without spin, by our plane-wave PAW DFT code. That relaxed the cell's atoms again at its volume, to 0.003 eV/Å, and found its force constants by perturbation theory, at 500 eV and Γ. They were interpolated to 4×4×4 wavevectors, with the long-ranged forces of the Born charges. A mode's diffusivity sums its couplings to the others by the heat flux, and we gave that sum's delta function a Gaussian's standard deviation of 1.3 meV, which is four spacings of the lower half of the modes. The modes have Bose–Einstein statistics, and the structure is frozen at every temperature. Anharmonicity, the long free paths of sound waves, any electrons' heat and a film's interfaces are left out.", "known_error": "It usually reads low, and it failed its check on films. For about 55 bulk oxide glasses at room temperature, it gave a median 0.8 of the measured value, and 0.65 to 1.1 for eight in ten. About a quarter of those were measured as diffusivities, which we multiplied by our own heat capacities. For 19 oxide and nitride films the median was 0.8 too, but that range was 0.5 to 1.6, and it predicted the changes between one laboratory's films no better than assuming none. In–Zn and In–Ga–Zn oxides read 0.45 to 0.75, and no oxide of Hf or Zr could be checked. Other temperatures are nearly unchecked, and the cold values can be much lower still, as Si₃N₄'s was at 100 K.", "at_300_k_w_per_m_k": 1.19, "along_x_y_and_z_at_300_k_w_per_m_k": [1.2, 1.14, 1.24], "by_temperature_w_per_m_k": {"100 K": 0.504, "150 K": 0.759, "200 K": 0.95, "250 K": 1.09, "300 K": 1.19, "400 K": 1.32, "500 K": 1.4, "600 K": 1.44}}, "dielectric_response": {"method": "Perturbation theory in r²SCAN+rVV10 by our DFT code, on a shifted 2×2×2 mesh, with the ions' part from the harmonic modes at Γ. One soft mode can dominate that part in a cell.", "known_error": "These weren't themselves checked against measurements. In 356 oxide cells both constants were a median 2% above those of a method in VASP, whose static constant erred by about 25% against measured oxides. That one was 1.6 to 1.8 times too high for five of nine films with much La or Zr, and only 0.4 to 0.6 of the four highest measured constants, those of Nb₂O₅, SrTa₂O₆, LaLuO₃ and a bismuth borate.", "electronic_dielectric_constant": 4.59, "static_dielectric_constant": 20.3, "mean_born_charges_e": {"Al": 3.37, "Nb": 5.78, "O": -2.34, "Ti": 4.78}}, "run_times": ["r²SCAN+rVV10 relaxation, perturbation theory with a field and Allen–Feldman sums in our DFT code (97 atoms): 430 s on 16 vCPUs (AMD EPYC)."]}